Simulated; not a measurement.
{"formula": "V6PtAu", "space_group": "Pm-3", "property": "magnetic ground state among collinear orders", "method": {"name": "r²SCAN", "program": "dft", "known_error": "On metals of V to Ni other than oxides and halides in our tests, it told rightly whether a magnet has a net moment or is an antiferromagnet in 82 of 96, made strong magnets' net moments 14% too large on average, and gave moments to 13 of 22 that have no magnetic order. Its competing phases and elements may have used any of our builds. Put on one zero, their energies agreed within 0.13 meV per atom in nine of ten, but about one magnetic run in fifty ended in another state."}, "notes": ["The moments are spins alone, and a site's is that within a sphere whose radius is about 0.4 of its atom's shortest bond.", "The values with spin–orbit coupling rest on a further run, with no atom moved and the spins started along c. All the others leave it out.", "Plain r²SCAN's moments in the antiferromagnetic metals that we tested were about right where the measured ones are large, but 1 to 2 μB too high where those are about 2 μB or less. Plain r²SCAN also gives moments, small or large, to many metals that have no magnetic order."], "caution": "Some of these results are doubtful; see the notes after them.", "values": {"magnetic_order": "antiferromagnetic", "kind_of_order_is_decided_in_this_method": true, "net_moment_μB_per_formula_unit": 0.0, "site_moments_μB": {"V": [0.88, -0.88]}, "with_spin_orbit": {"sizes_of_spin_moments_μB": {"V": 0.86}}, "without_it_on_the_same_k_points": {"sizes_of_spin_moments_μB": {"V": 0.87}}, "list_of_orders": [{"order": "the ground state's order (spins opposed in all of the V–V pairs at 2.36 Å, all at 2.45 Å and half at 2.95 Å)", "energy_meV_per_magnetic_atom": -28}, {"order": "spins opposed in all of the V–V pairs at 2.36 Å and all at 2.45 Å (1.1 μB on only 1/3 of the V)", "energy_meV_per_magnetic_atom": -19.0}, {"order": "spins opposed in half of the V–V pairs at 2.36 Å, none at 2.45 Å and none at 2.95 Å (0.3 to 0.6 μB on only 2/3 of the V)", "energy_meV_per_magnetic_atom": -1.3}, {"order": "parallel spins (0.3 μB on V)", "energy_meV_per_magnetic_atom": 0}]}, "structure": {"cell": {"a": 4.837}, "sites": [["V", "6f", 0.246, 0, 0.5], ["Pt", "1a", 0, 0, 0], ["Au", "1b", 0.5, 0.5, 0.5]], "relaxed_in": "r²SCAN", "starting_structure": "a calculated one from the Open Quantum Materials Database"}, "ground_state": {"method": "r²SCAN", "program": "dft", "energy_above_hull_meV_per_atom": 22}, "notes_on_the_results": {"notes": ["By their coarse meshes of k-points, the list's energies can be several meV off.", "Spins are opposed in all of the V–V pairs at 2.38 Å and in all at 2.46 Å. The spins form alternating (111) layers, 1.4 Å apart.", "This is the lowest state found from 11 collinear starts. The list's distances and energies, per V, are from rougher runs with fewer k-points, on the structure relaxed from parallel spins. With the two compared states relaxed and with the full k-points, this state lies 32 meV per V below parallel spins. The list leaves out further states, from +2.8 up."]}}